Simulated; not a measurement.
{"formula": "FeTiF6", "space_group": "P-1", "property": "infrared spectrum", "method": {"name": "r²SCAN+U (U = 2.5 eV on Fe and 1.4 eV on Ti), from the harmonic vibrations at Γ and the Born charges, with those charges from Berry phases, and with the electronic permittivity in HSE06", "program": "dft", "known_error": "In our tests of r²SCAN on 200 measured infrared and Raman lines of 41 crystals, half of the frequencies were within 1.6% and nine in ten within 7%, soft ones worst, but no intensity was compared with a measurement; none of those tests was on a magnet."}, "notes": ["In our tests HSE06's electronic permittivity was 5% below the measured one in MnO, and 7 to 25% below PBEsol+U's in four oxides.", "By symmetry, the optical modes are 9Ag, seen in Raman spectra alone; and 12Au, seen in infrared spectra alone.", "Only a few kinds of bond are examined in naming a mode's motion, so it may also stretch others.", "The lines are at their harmonic, transverse frequencies. Stability away from Γ wasn't calculated. Intensities are areas, averaged over directions and for a mole of the formula as it's written. A relative one has the largest as 100, and is null where symmetry forbids the line. Only the main shares of the kinetic energy are given.", "The remaining notes are on the crystal's structure and ground state.", "In our tests on five chlorides and bromides, the gap in r²SCAN with a U was up to 1.5 eV too narrow. We have tested no fluoride, whose gap may be several eV too narrow.", "r²SCAN+U can choose the wrong magnetic order, or give one to a crystal that really has none.", "With a U, an order of the d orbitals can distort a crystal far more than it really does."], "caution": "Some of these results are doubtful; see the notes after them.", "values": {"infrared_active_lines": 12, "strongest_line_cm-1": 554, "its_intensity_km_per_mol": 1027, "total_intensity_km_per_mol": 3814, "highest_polar_longitudinal_frequency_cm-1": 718, "lines": [{"frequency_cm-1": 96, "symmetry": "Ag", "relative_intensity": null, "raman_active": true, "kinetic_energy": "F 100%"}, {"frequency_cm-1": 98, "symmetry": "Ag", "relative_intensity": null, "raman_active": true, "kinetic_energy": "F 100%"}, {"frequency_cm-1": 148, "symmetry": "Au", "relative_intensity": 4, "raman_active": false, "kinetic_energy": "F 89%"}, {"frequency_cm-1": 154, "symmetry": "Au", "relative_intensity": 6, "raman_active": false, "kinetic_energy": "F 87%"}, {"frequency_cm-1": 166, "symmetry": "Au", "relative_intensity": 7, "raman_active": false, "kinetic_energy": "F 77%, Fe 22%"}, {"frequency_cm-1": 170, "symmetry": "Ag", "relative_intensity": null, "raman_active": true, "kinetic_energy": "F 100%"}, {"frequency_cm-1": 200, "symmetry": "Au", "relative_intensity": 17, "raman_active": false, "kinetic_energy": "F 51%, Fe 36%"}, {"frequency_cm-1": 206, "symmetry": "Au", "relative_intensity": 16, "raman_active": false, "kinetic_energy": "F 49%, Fe 42%"}, {"frequency_cm-1": 223, "symmetry": "Au", "relative_intensity": 19, "raman_active": false, "kinetic_energy": "F 74%, Fe 18%"}, {"frequency_cm-1": 264, "symmetry": "Ag", "relative_intensity": null, "raman_active": true, "kinetic_energy": "F 100%"}, {"frequency_cm-1": 275, "symmetry": "Ag", "relative_intensity": null, "raman_active": true, "kinetic_energy": "F 100%"}, {"frequency_cm-1": 287, "symmetry": "Ag", "relative_intensity": null, "raman_active": true, "kinetic_energy": "F 100%"}, {"frequency_cm-1": 332, "symmetry": "Au", "relative_intensity": 4, "raman_active": false, "kinetic_energy": "F 44%, Ti 30%, Fe 26%"}, {"frequency_cm-1": 334, "symmetry": "Au", "relative_intensity": 7, "raman_active": false, "kinetic_energy": "F 46%, Ti 31%, Fe 24%"}, {"frequency_cm-1": 364, "symmetry": "Au", "relative_intensity": 6, "raman_active": false, "kinetic_energy": "F 38%, Fe 32%, Ti 30%"}, {"frequency_cm-1": 449, "symmetry": "Ag", "relative_intensity": null, "raman_active": true, "kinetic_energy": "F 100%", "motion": "stretches Ti–F"}, {"frequency_cm-1": 478, "symmetry": "Ag", "relative_intensity": null, "raman_active": true, "kinetic_energy": "F 100%", "motion": "stretches Ti–F"}, {"frequency_cm-1": 518, "symmetry": "Au", "relative_intensity": 92, "raman_active": false, "kinetic_energy": "F 67%, Ti 33%", "motion": "stretches Ti–F"}, {"frequency_cm-1": 548, "symmetry": "Au", "relative_intensity": 95, "raman_active": false, "kinetic_energy": "F 62%, Ti 38%", "motion": "stretches Ti–F"}, {"frequency_cm-1": 554, "symmetry": "Au", "relative_intensity": 100, "raman_active": false, "kinetic_energy": "F 60%, Ti 40%", "motion": "stretches Ti–F"}, {"frequency_cm-1": 633, "symmetry": "Ag", "relative_intensity": null, "raman_active": true, "kinetic_energy": "F 100%", "motion": "stretches Ti–F"}]}, "structure": {"cell": {"a": 5.184, "b": 5.191, "c": 5.481, "alpha": 90.61, "beta": 118.04, "gamma": 119.42}, "sites": [["Fe", "1a", 0, 0, 0], ["Ti", "1g", 0, 0.5, 0.5], ["F", "2i", 0.1026, 0.8451, 0.7399], ["F", "2i", 0.1081, 0.7374, 0.267], ["F", "2i", 0.471, 0.6286, 0.7366]], "relaxed_in": "r²SCAN+U (U = 2.5 eV on Fe and 1.4 eV on Ti)", "starting_structure": "a calculated one, made by putting other elements into a structure from the Materials Project or the Crystallography Open Database and relaxing it with the learned potential PET-OMat"}, "ground_state": {"method": "r²SCAN+U", "program": "dft", "energy_above_hull_meV_per_atom": 0, "magnetic_order": "antiferromagnetic"}, "notes_on_the_results": {"notes": ["The second strongest line, at 548 cm⁻¹, is 95% as strong as the strongest, so a small error could make them change places.", "The Born charges, as means over directions and each element's atoms, are 2.53 for Fe, 4.81 for Ti and −1.22 for F. A line's dipole needn't follow from the mean Born charges, since their principal values run from −2.46 to −0.57 for F.", "The remaining notes are on the crystal's structure and ground state.", "The crystal's relaxation began in space group R-3 with 8 atoms in the primitive cell, and didn't keep that symmetry."]}, "run_times": {"this_property": ["r²SCAN+U finite-difference Γ-point phonons with their ground state (16 atoms, 80 k-points, spin-polarised): 60 min on 16 vCPUs (AMD EPYC).", "r²SCAN+U single point with Berry-phase polarisation, 25 runs (16 atoms, 144 k-points, spin-polarised): 30 to 63 s each on 16 vCPUs (AMD EPYC), summing to 22 min.", "HSE06 single point (16 atoms, 24 k-points, spin-polarised): 9.8 min on 16 vCPUs (AMD EPYC).", "HSE06 DFPT permittivity and Born charges with their ground state (16 atoms, 24 k-points, further k-points of its own for the field's response, spin-polarised): 5.0 min on 32 vCPUs (AMD EPYC).", "Together these used 27 vCPU-hours."]}}